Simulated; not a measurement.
{"formula": "La2Ni2Te", "space_group": "P-6m2", "property": "relaxed structure and formation energy", "method": {"name": "r²SCAN+rVV10", "program": "dft", "known_error": "On compounds with a large volume per atom in our tests, it missed measured formation enthalpies by 0.06 eV per atom and volumes by 1.7% on average. Its competing phases and elements may have used any of our builds. Put on one zero, their energies agreed within 0.13 meV per atom in nine of ten, but about one magnetic run in fifty ended in another state."}, "notes": ["A learned potential took the relaxation's first steps, and DFT finished it. No distortion of lower symmetry was looked for, except any that an order of spins or orbitals brings, so the crystal may be unstable against one.", "The values with spin–orbit coupling rest on a further run, with no atom moved. All the others leave it out.", "The hull is built from a list of measured and predicted phases of these elements, in the same method. Most of those were relaxed by a learned potential and then loosely by DFT, which in a few left the potential's cell as it was.", "In our tests the cohesive energies of 22 transition metals missed by 0.4 eV per atom on average, and a compound carries its elements' errors in proportion.", "The states at the Fermi level are averaged over about 0.1 eV.", "A label such as Ni1 counts that element's sites, in the structure's order.", "Our list of phases has no other structure of this formula, so none was compared."], "structure": {"cell": {"a": 4.153, "c": 8.343}, "sites": [["La", "2g", 0, 0, 0.2272], ["Ni", "1c", "1/3", "2/3", 0], ["Ni", "1e", "2/3", "1/3", 0], ["Te", "1d", "1/3", "2/3", 0.5]], "relaxed_in": "r²SCAN+rVV10", "before_relaxation": {"source": "a calculated one, made by putting other elements into a structure from the Materials Project or the Crystallography Open Database and relaxing it with the learned potential PET-OMat", "space_group": "P-6m2", "cell": {"a": 4.207, "c": 8.267}, "sites": [["La", "2g", 0, 0, 0.2277], ["Ni", "1c", "1/3", "2/3", 0], ["Ni", "1e", "2/3", "1/3", 0], ["Te", "1d", "1/3", "2/3", 0.5]]}}, "values": {"formation_energy_eV_per_atom": -0.846, "energy_above_hull_meV_per_atom": 55, "cohesive_energy_eV_per_atom": 5.0, "band_gap_eV": 0.0, "states_at_fermi_level_per_eV_per_atom": 0.96, "unenhanced_sommerfeld_coefficient_mJ_per_K2_per_mol_of_atoms": 2.27, "density_g_per_cm3": 6.97, "volume_Å3_per_atom": 24.93, "magnetic_order": "none", "formation_energy_with_spin_orbit_eV_per_atom": -0.847, "band_gap_with_spin_orbit_eV": 0.0, "states_at_fermi_level_with_spin_orbit_per_eV_per_atom": 0.95, "dimensions_of_bonding": 3, "is_polar": false, "nearest_neighbours_Å": {"Ni–Ni": 2.4, "La–Ni": 3.06, "La–Te": 3.31}, "neighbours": {"La": "6 Ni at 3.06 Å, 3 Te at 3.31 Å and 1 La at 3.79 Å", "Ni1": "3 Ni at 2.40 Å and 6 La at 3.06 Å", "Ni2": "3 Ni at 2.40 Å and 6 La at 3.06 Å", "Te": "6 La at 3.31 Å [TeLa₆ trigonal prism]"}, "lowest_mixture_of_other_formulas": [{"formula": "La7Ni16", "space_group": "I-42m", "share_of_atoms": 0.418, "formation_energy_eV_per_atom": -0.277, "structure_is_from": "the Materials Project"}, {"formula": "LaTe", "space_group": "Fm-3m", "share_of_atoms": 0.4, "formation_energy_eV_per_atom": -1.842, "structure_is_from": "the Materials Project"}, {"formula": "La2Ni3", "space_group": "Cmce", "share_of_atoms": 0.182, "formation_energy_eV_per_atom": -0.266, "structure_is_from": "the Materials Project"}], "energy_above_that_mixture_meV_per_atom": 55}, "notes_on_the_results": {"notes": ["Through its 3 Te, La shares a face with 1 La, and corners with 12 La (La–Te–La 78 to 137°). That count leaves out Ni.", "The formation energy is relative to double hcp La, ferromagnetic fcc Ni and trigonal Te.", "No lower state came from starting with parallel or opposed spins."]}, "run_times": {"relaxation_and_ground_state": ["r²SCAN+rVV10 single point, 17 runs: from 8 s (5 atoms, 405 k-points, light settings) to 39 s (10 atoms, 243 k-points, spin-polarised, light settings) on 4 vCPUs, summing to 4.8 min.", "r²SCAN+rVV10 single point, 2 runs (10 atoms, spin-polarised, light settings): 22 s (250 k-points) and 25 s (300 k-points) on 16 vCPUs (AMD EPYC).", "r²SCAN+rVV10 relaxation (5 atoms, 405 k-points, 6 steps): 18 s on 4 vCPUs (Intel Xeon 6975P-C).", "r²SCAN+rVV10 single point with band energies (5 atoms, 500 k-points, bands at 158 k-points): 17 s on 4 vCPUs (Intel Xeon 6975P-C).", "r²SCAN+rVV10 single point with density of states (5 atoms, 196 k-points, 1,568-point k-mesh for the density of states): 10 s on 4 vCPUs (AMD EPYC).", "r²SCAN+rVV10+SOC single point with density of states (5 atoms, 196 k-points, 1,568-point k-mesh for the density of states): 31 s on 4 vCPUs (AMD EPYC).", "Together these used 37 vCPU-minutes."]}}